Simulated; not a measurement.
{"formula": "CaGeP", "space_group": "P4/nmm", "property": "plasma frequency and Fermi velocity", "method": {"name": "r²SCAN", "program": "The DFT code and BoltzTraP2 26.3.1", "known_error": "In our tests on 28 metals, its plasma frequencies missed the measured ones by 13% in the median and were mostly too high, most of all in the magnets Fe and FeSn, at 1.7 and 2.6 times the measured."}, "notes": ["BoltzTraP2 interpolated the bands from 160 irreducible k-points. The sums over the Fermi surface are at 300 K, without spin–orbit coupling. The plasma frequency is Drude's, unscreened. All electrons are taken to have one mean free path λ, which isn't calculated. Correlations that make electrons heavier are left out."], "structure": {"origin_choice": 2, "cell": {"a": 4.071, "c": 8.26}, "sites": [["Ca", "2c", 0.25, 0.25, 0.1756], ["Ge", "2c", 0.25, 0.25, 0.5481], ["P", "2c", 0.25, 0.25, 0.8209]], "relaxed_in": "r²SCAN", "starting_structure": "a calculated one from the Alexandria database"}, "values": {"plasma_frequency_eV": 4.45, "rms_fermi_velocity_1e5_m_per_s": 8.35, "resistivity_times_mean_free_path_1e-16_ohm_m2": 22.6, "lowest_plasma_frequency_eV": 2.4, "highest_plasma_frequency_eV": 5.18, "resistivity_times_mean_free_path_along_best_axis_1e-16_ohm_m2": 17.6, "resistivity_times_mean_free_path_along_worst_axis_1e-16_ohm_m2": 53.3}, "ground_state": {"method": "r²SCAN", "program": "dft", "energy_above_hull_meV_per_atom": 73, "magnetic_order": "none"}, "notes_on_the_results": {"notes": ["The plasma frequency is 5.18 eV in the ab plane and 2.40 along c, with a root mean square of 4.45. On their own k-mesh, these sums have 0.25 states per eV and atom at the Fermi level.", "The resistivity times λ is 17.6 × 10⁻¹⁶ Ω m² in the ab plane and 53.3 along c, with a harmonic mean of 22.6."]}, "run_times": {"this_property": ["r²SCAN single point with band energies, 2 runs (6 atoms, 384 k-points): 12 s (bands at 65 k-points) and 13 s (bands at 160 k-points) on 4 vCPUs (AMD EPYC).", "r²SCAN single point with band energies (6 atoms, 384 k-points, bands at 320 k-points): 7 s on 16 vCPUs (AMD EPYC).", "BoltzTraP2, band interpolation and Boltzmann transport, 2 runs (6 atoms, 2 bands): 6 s (65 irreducible k-points) and 6 s (160 irreducible k-points) on 4 vCPUs (AMD EPYC).", "Together these used 4.3 vCPU-minutes."]}}